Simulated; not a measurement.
{"material": "amorphous Ni₄₉Fe₄₀Hf₁₁", "nominal_atomic_percent": {"Fe": 40.0, "Hf": 11.0, "Ni": 49.0}, "how_its_cells_were_made": "The learned potential PET-OMat-S 1.0 cooled 4 melts of about 100 atoms (starting temperature 1900 to 2100 K) at 15 to 17 K/ps, with its pressure corrected to DFT's, to 45% of their starting temperature, and then to 300 K in a few ps. VASP, in r²SCAN at one k-point, with collinear spin from a ferromagnetic start, then relaxed each glass's atoms and volume at 0 K. So fast a quench leaves more disorder than a real glass has, and the composition may really crystallise or unmix.", "cell": "Number 1 of 3. One cell's values scatter about the glass's.", "atoms_in_the_cell": {"Fe": 40, "Hf": 11, "Ni": 49}, "structure": {"method": "A learned potential's quench, relaxed in r²SCAN by VASP.", "cubic_cell_side_angstrom": 10.735, "positions_angstrom": {"Fe": [[9.13, 1.54, 9.32], [0.35, 0.86, 0.12], [5.85, 3.94, 2.19], [0.95, 4.6, 0.43], [3.0, 7.75, 2.4], [8.41, 6.18, 7.22], [6.94, 4.25, 6.51], [6.78, 5.38, 8.93], [3.6, 5.47, 3.43], [8.6, 3.73, 8.21], [4.93, 6.32, 1.6], [0.31, 3.21, 9.22], [1.61, 9.6, 3.65], [9.51, 0.19, 5.72], [6.16, 7.31, 7.4], [5.93, 8.95, 5.38], [8.38, 0.92, 3.37], [3.77, 9.19, 4.46], [1.4, 0.26, 5.92], [8.31, 2.35, 5.96], [4.2, 6.91, 5.6], [1.42, 9.24, 1.13], [4.46, 6.76, 9.22], [3.99, 1.67, 1.92], [0.2, 0.88, 3.87], [9.76, 2.96, 4.14], [5.31, 2.36, 6.04], [2.89, 1.15, 4.27], [5.63, 4.9, 4.51], [0.21, 7.67, 2.87], [5.37, 0.46, 3.88], [5.55, 9.18, 2.38], [1.77, 3.28, 3.06], [7.21, 10.6, 9.79], [9.0, 7.57, 1.55], [4.2, 8.74, 7.27], [3.98, 8.54, 0.4], [2.01, 2.54, 0.51], [0.37, 0.42, 8.52], [8.57, 8.48, 6.45]], "Hf": [[9.63, 9.45, 10.44], [6.9, 2.78, 10.45], [6.74, 7.7, 0.27], [4.73, 0.79, 8.64], [3.05, 4.29, 5.7], [1.93, 8.32, 9.17], [3.07, 4.21, 9.04], [8.03, 8.75, 3.71], [9.33, 5.85, 9.94], [9.78, 5.12, 2.35], [0.39, 6.72, 6.53]], "Ni": [[10.04, 10.04, 2.33], [10.49, 8.87, 4.87], [5.35, 7.33, 3.68], [1.06, 4.23, 7.2], [2.79, 6.42, 7.44], [0.69, 4.98, 4.5], [6.71, 2.54, 4.13], [1.02, 5.85, 9.08], [10.38, 2.19, 7.12], [2.56, 10.42, 7.89], [8.8, 10.35, 7.96], [5.28, 10.69, 0.44], [2.86, 0.08, 10.63], [5.46, 3.28, 8.37], [7.16, 1.51, 7.84], [10.04, 7.76, 8.58], [8.15, 3.1, 2.24], [7.09, 0.34, 5.53], [4.3, 0.14, 6.08], [0.5, 7.11, 0.46], [9.37, 3.45, 0.15], [2.84, 6.27, 0.2], [9.34, 6.6, 4.59], [8.75, 1.14, 0.87], [10.56, 2.46, 1.92], [5.34, 9.01, 9.31], [8.02, 4.59, 4.31], [7.5, 5.15, 0.77], [7.75, 8.27, 8.81], [1.58, 5.77, 2.32], [6.44, 1.37, 1.94], [1.66, 0.84, 2.09], [1.07, 2.64, 5.32], [7.26, 6.3, 2.82], [4.95, 5.28, 7.17], [6.48, 9.9, 7.45], [4.33, 2.42, 10.52], [2.18, 1.75, 9.08], [0.15, 9.36, 7.16], [3.51, 10.17, 2.21], [3.44, 4.15, 1.46], [2.95, 2.05, 6.89], [2.01, 7.06, 4.47], [7.62, 9.94, 1.48], [5.15, 4.81, 10.52], [2.16, 8.65, 6.2], [7.03, 6.71, 5.29], [4.28, 3.03, 3.79], [9.65, 4.44, 6.12]]}}, "density": {"method": "The volume that VASP's r²SCAN gave after the learned potential's quench.", "known_error": "Against 31 measured amorphous metals it was 3% high on average, and its root-mean-square error in a change was 9%.", "g_per_cm3": 9.5}}